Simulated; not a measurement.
{"formula": "CsCu3Zn2V2O10Cl", "space_group": "C2", "property": "altermagnetism and spin splitting", "method": {"name": "r²SCAN+U (U = 3 eV on Cu and 1 eV on V)", "program": "dft", "known_error": "Its classing of a given order agreed with a second analysis for all 137 antiferromagnets in our tests, so it is as sure as the calculated order and structure."}, "notes": ["These values belong to the calculated collinear order, which may well not be the real one, and another order would have others.", "The remaining notes are on the crystal's structure and ground state.", "In our tests on ten oxides and oxychlorides of divalent Cu, the gap in r²SCAN with a U missed measured ones by 0.4 eV on average, and was from 1.0 too narrow to 0.4 too wide.", "r²SCAN+U can choose the wrong magnetic order, or give one to a crystal that really has none."], "values": {"is_altermagnet": false, "largest_spin_moment_within_a_sphere_μB": 0.67}, "structure": {"cell": {"a": 10.939, "b": 6.402, "c": 8.48, "beta": 90.09}, "sites": [["Cs", "2a", 0, 0, 0], ["Cu", "2b", 0, 0.5259, 0.5], ["Cu", "4c", 0.2429, 0.7657, 0.4997], ["Zn", "4c", 0.1671, 0.5073, 0.2258], ["V", "4c", 0.1683, 0.5078, 0.8017], ["O", "4c", 0.0176, 0.5047, 0.7395], ["O", "4c", 0.1678, 0.5086, 0.4632], ["O", "4c", 0.1706, 0.5082, 0.9985], ["O", "4c", 0.2408, 0.7329, 0.7369], ["O", "4c", 0.2449, 0.2867, 0.7374], ["Cl", "2b", 0, 0.9528, 0.5]], "relaxed_in": "r²SCAN+U (U = 3 eV on Cu and 1 eV on V)", "starting_structure": "a calculated one from the Open Quantum Materials Database"}, "ground_state": {"method": "r²SCAN+U", "program": "dft", "energy_above_hull_meV_per_atom": 11, "magnetic_order": "antiferromagnetic"}, "notes_on_the_results": {"notes": ["In the calculated order, spins are parallel out to 3.07 Å, and opposed in all of the Cu2–Cu2 pairs at 3.20 Å and in all of the Cu1–Cu2 pairs at 3.27 Å. An element's sites are numbered as they come in the structure. The real crystal's pattern can be another.", "It isn't an altermagnet, since a translation takes one spin's atoms to the other's, which makes the two spins' bands the same at every k-point. None of the orders that were searched is one.", "The remaining notes are on the crystal's structure and ground state.", "The crystal's relaxation began in space group P-3m1 with 19 atoms in the primitive cell, and didn't keep that symmetry."]}}